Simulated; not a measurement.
{"material": "amorphous SiO₂/largely crystalline HfO₂ with an oxide layer of 50% Dy and 50% Pa", "family": "dipole layers between amorphous silica and largely crystalline hafnia", "design": {"dopant": "Dy", "codopant": "Pa", "share": 50}, "added_cations_1e14_per_cm2": {"Dy": 3.63, "Pa": 3.63}, "method": "Learned potentials made this structure. NEP89 quenched the two films, and PET-MAD relaxed them, and then, with every mass set to 25 u, melted the middle of the stack at 5000 K, held it at 3200 K for 4.5 ps, cooled it to 1400 K in 9 ps and then to 100 K, and relaxed it. r²SCAN in our DFT code at 500 eV (PAW, Γ point, dipole correction) then relaxed it for up to 12 steps, towards 0.12 eV/Å. Atoms tagged 0 stayed where the potentials put them, and those tagged 2 moved as one body. The undoped stacks' and crystalline oxides' values were calculated beforehand in our DFT code, with the same PAW files. A threshold shift is the vacuum step of a blank, which is the same stack with a layer of HfO₂, less this stack's. The learned potential is poor for open 4f shells, so it melted Y in place of Dy, and only the DFT relaxation tells the two apart. There Dy is trivalent, with its 4f electrons held in the core, so their levels are left out of the gap.", "check_against_measurements": "This method missed its check: for six elements, differences between mean shifts were 0.32 V off, where 0.25 was allowed and predicting no change gives 0.44. That supports a large change's direction, and not its size. The other quantities are unchecked. Measured with Dy alone, in other stacks: about −0.25 V from a 1 nm cap, of which an unknown share reached the interface (Van Elshocht et al., Journal of Vacuum Science and Technology B 27, 209, 2009). No measured shift was compared for Pa.", "limits": "There is no silicon channel, gate metal or fixed charge, and the layer was put at the interface by hand. The potentials have no explicit long-range electrostatics. PET-MAD's energies favour large dipoles more than r²SCAN's do, so it probably exaggerates differences between layers. The slab's free faces can set its gap. The melt's height is fixed by an assumed volume for each oxide, which the added thickness mostly repeats.", "note": "This is one small glass. Its step scatters from glass to glass by 0.6 to 1.2 V, depending on the layer, so only the mean of many is a prediction. A state's shares are as our DFT code divides it among the atoms, and another division would give other shares.", "caution": "Some of these results are doubtful; see the notes after them.", "zero_of_the_shifts": "The blank only adds HfO₂ to HfO₂, which should shift nothing, yet its vacuum step lies 0.26 ± 0.05 V from that of the stack with no layer, for an unknown cause. So the zero of these shifts is unsure by about that much, and those from the blank were mostly more negative than the measured ones. This layer's mean shift is negative from the blank and positive from the stack with no layer, so the calculation doesn't show which way it moves a threshold.", "threshold_shift_of_all_cells_V": {"mean": -0.192, "standard_error": 0.068, "cells": 128, "mean_from_the_stack_with_no_layer": 0.073}, "r2SCAN": {"vacuum_step_hafnia_less_silica_eV": -0.128, "slab_gap_eV": 2.135, "highest_filled_state_shares": {"Si": 0.0, "O": 0.95, "Hf": 0.05, "Pa": 0.0, "Dy": 0.0}, "lowest_empty_state_shares": {"Si": 0.0, "O": 0.08, "Hf": 0.0, "Pa": 0.92, "Dy": 0.0}, "threshold_shift_V": -1.398, "largest_force_left_eV_per_angstrom": 0.499, "dopants": {"Dy": {"effective_coordination_number": 5.27, "oxygen_bond_angstrom": 2.245, "share_of_its_oxygens_on_Si": 0.55, "share_of_its_oxygens_on_Hf": 0.45}, "Pa": {"effective_coordination_number": 5.72, "oxygen_bond_angstrom": 2.196, "share_of_its_oxygens_on_Si": 0.27, "share_of_its_oxygens_on_Hf": 0.59}}, "Si_O_Si_bridges": 41, "oxygens_on_one_Si": 14, "O_O_bonds": 0}, "structure_from_the_learned_potentials": {"cell_angstrom": [10.5, 10.5, 30.0], "elements": "Si Si O O Si O Si O Si Si O O O O O O Si O O Si O O Si O O O O O Si O O O O Si O O Si Si O O Si O Si Si O O Si Si O O O O O O Si O O O O O O O Si O O Si O Si Si O O Si O O O Hf Hf O Hf Hf O Hf Hf O O O O O O Hf O O O O O O O O O Hf Hf O O O Hf Hf O O O Hf O O O O Hf O Hf O O Hf Hf O Hf Hf Hf Hf O O O O O Hf O Hf O O O O O Hf O O O Hf Pa Pa Dy O O Pa O Dy O O O O O Dy O O O O O Pa Dy O O O", "tags": "101011110001111000100001101100000001100111100011101010011100011000010001112212221112122122111221222121121112122221211122121121211122221121211122111111111111111111111111", "positions_angstrom": [[0.687, 4.165, 12.027], [3.743, 7.962, 6.443], [10.175, 7.402, 13.289], [6.683, 7.696, 8.338], [9.318, 6.435, 12.344], [1.242, 7.833, 9.768], [5.594, 9.785, 12.507], [2.704, 5.609, 9.476], [7.82, 4.75, 7.496], [2.595, 2.684, 7.772], [5.491, 1.182, 6.609], [3.893, 3.005, 12.913], [6.003, 8.263, 12.868], [6.547, 0.22, 13.455], [5.848, 10.02, 10.886], [7.615, 5.301, 9.015], [2.109, 6.927, 8.753], [10.08, 1.79, 8.609], [6.158, 6.746, 10.748], [6.416, 6.373, 9.223], [4.412, 10.348, 8.571], [3.906, 3.559, 8.092], [4.159, 0.345, 7.035], [7.757, 6.314, 12.769], [9.481, 6.842, 10.755], [9.396, 4.462, 7.333], [1.664, 4.307, 15.11], [4.314, 1.563, 10.831], [6.806, 7.455, 6.726], [1.114, 6.364, 7.621], [6.284, 1.548, 9.106], [2.072, 2.208, 9.209], [2.573, 7.153, 5.591], [4.028, 4.717, 9.213], [5.128, 5.672, 8.56], [0.308, 3.5, 10.585], [10.128, 8.072, 9.888], [6.64, 1.864, 7.54], [7.368, 5.939, 6.471], [2.189, 1.742, 14.879], [1.013, 2.913, 14.647], [1.921, 5.138, 12.282], [10.323, 0.002, 11.869], [9.496, 8.738, 6.798], [3.752, 9.564, 6.143], [1.523, 3.654, 7.099], [4.893, 2.965, 11.626], [0.606, 2.106, 9.813], [4.506, 4.164, 10.624], [0.493, 5.216, 5.403], [6.449, 2.916, 11.904], [6.892, 3.44, 7.263], [0.938, 2.833, 12.985], [9.544, 8.254, 8.359], [1.056, 6.641, 6.028], [9.756, 4.82, 12.513], [9.858, 9.372, 10.807], [0.868, 0.938, 10.931], [3.296, 7.754, 8.007], [2.926, 1.389, 6.882], [8.011, 1.134, 7.143], [9.139, 0.938, 12.335], [3.376, 1.825, 16.09], [10.473, 7.84, 5.846], [5.292, 7.533, 6.111], [9.605, 1.288, 7.115], [10.063, 10.273, 6.733], [5.213, 0.567, 9.831], [0.107, 3.94, 6.395], [7.954, 8.522, 6.256], [10.096, 2.412, 6.006], [6.257, 6.766, 12.354], [8.454, 2.14, 21.057], [8.942, 2.342, 18.778], [1.838, 3.966, 22.78], [8.558, 0.465, 24.162], [9.721, 3.881, 20.424], [4.556, 7.471, 22.586], [3.311, 0.468, 24.171], [5.972, 2.217, 23.061], [7.746, 4.471, 20.141], [4.443, 4.71, 17.558], [1.946, 2.232, 19.17], [9.809, 3.97, 22.576], [3.015, 7.571, 20.089], [9.808, 0.468, 22.579], [4.607, 2.221, 24.538], [7.314, 7.254, 20.083], [4.557, 0.471, 22.584], [0.725, 5.718, 23.061], [7.094, 2.484, 14.986], [6.35, 4.014, 17.996], [0.457, 7.856, 18.708], [9.806, 7.469, 22.576], [1.837, 7.47, 22.781], [5.685, 2.154, 20.99], [9.855, 2.22, 24.536], [7.415, 9.218, 24.585], [7.415, 5.713, 24.59], [8.386, 9.319, 17.194], [5.972, 9.218, 23.063], [0.634, 3.814, 18.721], [9.563, 5.886, 19.615], [2.165, 2.218, 24.597], [2.894, 5.488, 20.214], [9.709, 0.679, 20.358], [6.061, 1.079, 18.716], [2.166, 9.218, 24.596], [5.852, 9.303, 20.981], [3.31, 7.468, 24.173], [7.087, 0.467, 22.77], [4.557, 3.975, 22.586], [1.837, 0.468, 22.783], [0.236, 9.297, 20.883], [0.724, 2.217, 23.065], [0.614, 2.246, 20.849], [6.416, 0.607, 15.397], [6.56, 9.137, 16.241], [9.856, 9.214, 24.536], [8.561, 7.464, 24.162], [9.332, 7.899, 20.077], [7.414, 2.215, 24.585], [4.979, 0.421, 20.228], [5.208, 7.607, 20.096], [0.724, 9.217, 23.064], [7.511, 5.794, 18.611], [7.087, 3.968, 22.771], [8.683, 9.72, 19.259], [2.644, 7.332, 14.129], [4.459, 0.677, 15.769], [7.084, 7.466, 22.778], [3.31, 3.967, 24.172], [9.856, 5.715, 24.533], [8.56, 3.965, 24.161], [8.558, 7.438, 17.865], [0.526, 6.636, 15.896], [4.607, 5.718, 24.548], [3.006, 0.611, 19.994], [2.164, 5.718, 24.592], [7.017, 2.63, 19.601], [2.437, 8.825, 16.825], [8.039, 0.712, 16.613], [4.609, 9.22, 24.542], [5.97, 5.715, 23.069], [0.943, 8.395, 14.788], [2.065, 9.271, 18.958], [2.662, 1.069, 12.598], [5.147, 5.8, 13.025], [0.885, 10.075, 13.045], [0.355, 5.789, 17.717], [8.903, 4.951, 17.223], [8.137, 2.614, 13.101], [3.44, 3.659, 19.219], [4.489, 9.128, 18.732], [4.045, 3.307, 16.144], [2.659, 5.786, 18.177], [9.895, 9.207, 15.88], [4.598, 8.152, 16.728], [4.28, 5.949, 15.898], [2.565, 1.545, 17.425], [5.538, 6.595, 18.154], [1.051, 5.372, 20.951], [4.858, 5.723, 20.655], [3.332, 5.287, 14.02], [8.532, 2.841, 16.659], [0.666, 0.503, 18.854], [4.056, 10.058, 12.868], [10.015, 2.687, 15.11]]}, "structure_after_r2SCAN": {"cell_angstrom": [10.5, 10.5, 30.0], "elements": "Si Si O O Si O Si O Si Si O O O O O O Si O O Si O O Si O O O O O Si O O O O Si O O Si Si O O Si O Si Si O O Si Si O O O O O O Si O O O O O O O Si O O Si O Si Si O O Si O O O Hf Hf O Hf Hf O Hf Hf O O O O O O Hf O O O O O O O O O Hf Hf O O O Hf Hf O O O Hf O O O O Hf O Hf O O Hf Hf O Hf Hf Hf Hf O O O O O Hf O Hf O O O O O Hf O O O Hf Pa Pa Dy O O Pa O Dy O O O O O Dy O O O O O Pa Dy O O O", "tags": "101011110001111000100001101100000001100111100011101010011100011000010001112212221112122122111221222121121112122221211122121121211122221121211122111111111111111111111111", "positions_angstrom": [[0.549, 4.176, 11.87], [3.743, 7.962, 6.443], [10.083, 7.382, 13.101], [6.683, 7.696, 8.338], [9.192, 6.381, 12.224], [1.222, 7.798, 9.782], [5.484, 9.787, 12.575], [2.708, 5.609, 9.466], [7.82, 4.75, 7.496], [2.595, 2.684, 7.772], [5.491, 1.182, 6.609], [3.75, 2.988, 12.839], [5.981, 8.285, 12.884], [6.222, 0.242, 13.68], [5.871, 10.103, 10.969], [7.615, 5.301, 9.015], [2.109, 6.927, 8.753], [10.08, 1.79, 8.609], [6.105, 6.783, 10.725], [6.416, 6.373, 9.223], [4.412, 10.348, 8.571], [3.906, 3.559, 8.092], [4.159, 0.345, 7.035], [7.663, 6.309, 12.728], [9.38, 6.788, 10.643], [9.396, 4.462, 7.333], [1.54, 4.093, 14.929], [4.248, 1.55, 10.774], [6.806, 7.455, 6.726], [1.114, 6.364, 7.621], [6.284, 1.548, 9.106], [2.072, 2.208, 9.209], [2.573, 7.153, 5.591], [4.028, 4.717, 9.213], [5.128, 5.672, 8.56], [0.252, 3.569, 10.403], [10.101, 8.023, 9.866], [6.64, 1.864, 7.54], [7.368, 5.939, 6.471], [1.961, 1.519, 14.565], [0.848, 2.754, 14.375], [1.78, 5.177, 12.121], [10.216, -0.066, 11.816], [9.496, 8.738, 6.798], [3.752, 9.564, 6.143], [1.523, 3.654, 7.099], [4.808, 2.925, 11.602], [0.587, 2.121, 9.787], [4.492, 4.16, 10.624], [0.493, 5.216, 5.403], [6.335, 2.835, 11.951], [6.892, 3.44, 7.263], [0.879, 2.816, 12.736], [9.544, 8.254, 8.359], [1.056, 6.641, 6.028], [9.674, 4.823, 12.404], [9.784, 9.324, 10.739], [0.738, 0.93, 10.885], [3.296, 7.754, 8.007], [2.926, 1.389, 6.882], [8.011, 1.134, 7.143], [8.981, 0.754, 12.318], [2.917, 1.349, 15.93], [10.473, 7.84, 5.846], [5.292, 7.533, 6.111], [9.605, 1.288, 7.115], [10.063, 10.273, 6.733], [5.219, 0.564, 9.842], [0.107, 3.94, 6.395], [7.954, 8.522, 6.256], [10.096, 2.412, 6.006], [6.172, 6.788, 12.335], [7.816, 1.664, 20.834], [8.438, 1.835, 18.665], [1.247, 3.486, 22.431], [7.967, -0.015, 23.813], [9.185, 3.448, 20.116], [3.965, 6.991, 22.237], [2.72, -0.013, 23.822], [5.381, 1.737, 22.712], [7.247, 4.034, 19.849], [3.888, 4.307, 17.363], [1.363, 1.832, 18.869], [9.218, 3.49, 22.226], [2.477, 7.186, 19.8], [9.216, -0.012, 22.23], [4.016, 1.741, 24.189], [6.811, 6.821, 19.728], [3.966, -0.009, 22.234], [0.134, 5.237, 22.712], [6.851, 2.218, 15.36], [5.703, 3.689, 17.909], [-0.116, 7.405, 18.475], [9.215, 6.989, 22.227], [1.246, 6.989, 22.432], [5.12, 1.634, 20.562], [9.264, 1.74, 24.186], [6.824, 8.738, 24.236], [6.823, 5.233, 24.241], [7.966, 8.807, 16.938], [5.381, 8.737, 22.714], [0.018, 3.314, 18.249], [9.005, 5.454, 19.268], [1.573, 1.738, 24.248], [2.33, 5.094, 19.947], [9.086, 0.239, 20.082], [5.535, 0.742, 18.128], [1.574, 8.738, 24.247], [5.303, 8.886, 20.602], [2.718, 6.988, 23.824], [6.496, -0.013, 22.421], [3.966, 3.495, 22.237], [1.246, -0.012, 22.434], [-0.227, 8.831, 20.576], [0.133, 1.737, 22.716], [0.033, 1.793, 20.522], [5.949, 0.497, 15.894], [6.091, 8.874, 16.173], [9.265, 8.734, 24.187], [7.97, 6.984, 23.813], [8.817, 7.39, 19.931], [6.822, 1.735, 24.235], [4.445, -0.06, 19.735], [4.693, 7.187, 19.696], [0.132, 8.737, 22.715], [6.981, 5.353, 18.255], [6.496, 3.488, 22.422], [8.152, 9.166, 19.03], [2.575, 7.254, 14.273], [3.907, 0.1, 15.718], [6.492, 6.985, 22.429], [2.718, 3.487, 23.823], [9.265, 5.235, 24.184], [7.969, 3.485, 23.811], [8.087, 6.866, 17.361], [0.133, 6.339, 15.618], [4.016, 5.238, 24.198], [2.486, 0.211, 19.617], [1.573, 5.238, 24.243], [6.48, 2.256, 19.305], [1.863, 8.51, 16.639], [7.815, 0.262, 16.589], [4.018, 8.74, 24.193], [5.379, 5.235, 22.72], [0.71, 8.238, 14.706], [1.456, 8.848, 18.785], [2.543, 0.955, 12.422], [5.018, 5.854, 12.973], [0.803, 9.985, 12.943], [-0.252, 5.45, 17.378], [8.371, 4.383, 16.966], [7.65, 2.014, 13.348], [2.807, 3.242, 18.995], [3.929, 8.757, 18.404], [3.757, 2.71, 16.16], [2.076, 5.375, 17.928], [9.529, 8.879, 15.661], [4.082, 7.87, 16.344], [3.973, 5.481, 15.668], [1.797, 1.188, 17.052], [5.026, 6.287, 17.814], [0.444, 4.892, 20.592], [4.322, 5.288, 20.243], [3.157, 5.183, 13.786], [8.689, 2.259, 16.585], [0.096, 0.029, 18.587], [3.908, 9.935, 12.714], [9.851, 2.439, 14.787]]}, "notes_on_the_results": {"known_limit": "Where our DFT code holds a lanthanide's 4f shell in the core, it uses pslibrary's PAW files with an added f projector. That projector was set by agreement with VASP, so a repeat in VASP isn't wholly independent. "}, "run_times": ["melt and quench of 2 cells with the learned potential PET-MAD, 64 runs (168 atoms): 2,068 to 5,717 s each on 4 vCPUs (AMD EPYC, Intel Xeon).", "r²SCAN relaxation in our DFT code, 128 runs (168 atoms): 324 to 1,745 s each on 16 vCPUs (AMD EPYC, Intel Xeon).", "HSE06 single point in our DFT code, 4 runs (168 atoms): 558 to 1,203 s each on 16 vCPUs (AMD EPYC, Intel Xeon)."]}